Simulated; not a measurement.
{"material": "amorphous Hf₅₁Sr₃₄La₁₅ oxide", "nominal_atomic_percent": {"Hf": 19.73, "La": 5.8, "O": 61.32, "Sr": 13.15}, "how_its_cells_were_made": "The learned potential PET-MAD-S 1.6 cooled 6 melts of about 102 atoms (starting temperature 4500 K) at 98 to 300 K/ps, with its pressure corrected to DFT's, to 45% of their starting temperature, and then to 300 K in a few ps. VASP, in r²SCAN+rVV10 without spin, then relaxed each glass's atoms and volume at 0 K. Springs kept the hot anions from pairing. So fast a quench leaves more disorder than a real glass has, and the composition may really crystallise or unmix.", "cell": "Number 2 of 6. One cell's values scatter about the glass's.", "atoms_in_the_cell": {"Hf": 20, "La": 6, "O": 62, "Sr": 13}, "structure": {"method": "A learned potential's quench, last relaxed in r²SCAN+rVV10 by our DFT code.", "cubic_cell_side_angstrom": 11.498, "positions_angstrom": {"Hf": [[10.41, 1.6, 2.47], [3.09, 0.07, 8.68], [6.66, 7.45, 4.62], [9.55, 7.24, 3.5], [4.13, 3.69, 9.94], [0.94, 0.81, 5.49], [10.96, 4.03, 4.51], [1.57, 7.01, 3.99], [10.35, 7.62, 9.57], [4.53, 1.82, 1.14], [1.51, 5.56, 9.37], [4.62, 2.14, 4.73], [6.0, 10.71, 6.4], [8.73, 1.14, 5.27], [3.9, 8.51, 9.88], [6.95, 3.29, 11.3], [1.29, 2.3, 10.09], [10.25, 6.72, 6.64], [4.91, 9.63, 0.94], [9.85, 1.52, 10.99]], "La": [[6.53, 11.49, 9.82], [3.46, 9.84, 4.08], [10.02, 3.47, 8.08], [1.15, 7.82, 0.66], [4.76, 6.19, 1.75], [1.2, 9.09, 7.05]], "O": [[3.34, 5.04, 8.51], [10.44, 0.1, 5.81], [6.5, 6.26, 6.25], [0.54, 6.63, 7.77], [9.9, 4.88, 6.04], [8.8, 11.46, 10.34], [10.93, 1.57, 9.26], [9.06, 2.51, 1.17], [1.56, 0.09, 7.38], [0.12, 2.69, 5.88], [4.95, 0.31, 7.76], [11.42, 3.43, 2.65], [2.7, 1.94, 0.36], [9.16, 0.23, 3.28], [1.58, 8.76, 2.9], [2.25, 4.25, 10.75], [4.73, 4.09, 0.43], [1.73, 0.29, 10.1], [6.7, 10.4, 0.63], [7.58, 11.01, 5.29], [3.11, 2.22, 8.91], [5.33, 1.95, 10.64], [3.06, 9.47, 8.27], [10.54, 8.04, 2.01], [2.41, 6.21, 2.28], [5.16, 7.77, 0.02], [9.44, 2.65, 4.11], [1.42, 10.29, 5.15], [8.56, 2.95, 10.11], [2.73, 1.67, 5.28], [7.86, 8.15, 3.08], [11.22, 7.57, 4.83], [4.14, 2.76, 2.9], [5.57, 8.86, 5.71], [5.32, 7.66, 8.8], [4.94, 0.05, 4.81], [8.67, 7.49, 5.45], [10.3, 8.63, 7.73], [11.49, 2.78, 0.03], [11.35, 6.12, 10.61], [2.94, 9.22, 0.34], [2.74, 7.75, 5.34], [4.96, 8.63, 2.71], [9.26, 6.15, 8.3], [7.31, 10.36, 7.92], [8.59, 8.05, 10.24], [10.68, 0.25, 0.93], [0.55, 0.73, 3.41], [0.73, 3.79, 8.64], [6.07, 4.25, 9.52], [6.04, 5.91, 3.54], [8.56, 1.95, 7.1], [4.24, 11.4, 1.86], [2.4, 7.22, 10.09], [6.52, 2.11, 1.46], [7.46, 4.97, 0.69], [1.17, 5.13, 4.7], [4.52, 10.44, 10.29], [9.59, 5.34, 3.22], [11.25, 8.99, 10.65], [4.6, 3.66, 5.96], [6.75, 2.16, 4.77]], "Sr": [[6.82, 11.43, 2.93], [6.84, 6.46, 10.35], [10.08, 4.7, 0.8], [7.52, 8.03, 7.74], [6.71, 3.88, 6.92], [9.12, 9.67, 0.53], [2.04, 3.79, 1.77], [9.78, 11.11, 8.13], [7.49, 3.83, 3.07], [4.28, 6.61, 6.91], [10.96, 10.05, 3.76], [1.67, 11.29, 0.91], [2.3, 3.63, 6.69]]}}, "density": {"method": "The volume that VASP's r²SCAN+rVV10 gave after the learned potential's quench.", "known_error": "It was 4% from the measured density (root mean square) in 45 oxide glasses and dense films.", "g_per_cm3": 7.14}, "thermal_conductivity": {"method": "Calculated by the harmonic theory of Allen and Feldman, in r²SCAN+rVV10 without spin, by our plane-wave PAW DFT code. That relaxed the cell's atoms again at its volume, to 0.003 eV/Å, and found its force constants by perturbation theory, at 500 eV and Γ. They were interpolated to 4×4×4 wavevectors, with the long-ranged forces of the Born charges. A mode's diffusivity sums its couplings to the others by the heat flux, and we gave that sum's delta function a Gaussian's standard deviation of 0.93 meV, which is four spacings of the lower half of the modes. The modes have Bose–Einstein statistics, and the structure is frozen at every temperature. Anharmonicity, the long free paths of sound waves, any electrons' heat and a film's interfaces are left out.", "known_error": "It usually reads low, and it failed its check on films. For about 55 bulk oxide glasses at room temperature, it gave a median 0.8 of the measured value, and 0.65 to 1.1 for eight in ten. About a quarter of those were measured as diffusivities, which we multiplied by our own heat capacities. For 19 oxide and nitride films the median was 0.8 too, but that range was 0.5 to 1.6, and it predicted the changes between one laboratory's films no better than assuming none. In–Zn and In–Ga–Zn oxides read 0.45 to 0.75, and no oxide of Hf or Zr could be checked. Other temperatures are nearly unchecked, and the cold values can be much lower still, as Si₃N₄'s was at 100 K.", "at_300_k_w_per_m_k": 0.697, "along_x_y_and_z_at_300_k_w_per_m_k": [0.742, 0.632, 0.717], "by_temperature_w_per_m_k": {"100 K": 0.393, "150 K": 0.513, "200 K": 0.598, "250 K": 0.657, "300 K": 0.697, "400 K": 0.746, "500 K": 0.772, "600 K": 0.788}}, "dielectric_response": {"method": "Perturbation theory in r²SCAN+rVV10 by our DFT code, on a shifted 2×2×2 mesh, with the ions' part from the harmonic modes at Γ. One soft mode can dominate that part in a cell.", "known_error": "These weren't themselves checked against measurements. In 356 oxide cells both constants were a median 2% above those of a method in VASP, whose static constant erred by about 25% against measured oxides. That one was 1.6 to 1.8 times too high for five of nine films with much La or Zr, and only 0.4 to 0.6 of the four highest measured constants, those of Nb₂O₅, SrTa₂O₆, LaLuO₃ and a bismuth borate.", "electronic_dielectric_constant": 3.83, "static_dielectric_constant": 18.9, "mean_born_charges_e": {"Hf": 4.6, "La": 4.11, "O": -2.41, "Sr": 2.53}}, "notes_on_the_results": {"remarks": ["1 of the 6 melts showed Bragg peaks at first, and ended amorphous only when cooled again, faster."]}, "run_times": ["r²SCAN+rVV10 relaxation, perturbation theory with a field and Allen–Feldman sums in our DFT code (101 atoms): 853 s on 16 vCPUs (AMD EPYC)."]}